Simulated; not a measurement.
{"formula": "Cd3BeTe4", "space_group": "P-43m", "property": "point defect", "of": {"defect": "interstitial Be"}, "method": {"name": "r²SCAN+rVV10 supercell at one k-point, searched from several starting structures in PBEsol, corrected for its size, and set against HSE06's band edges", "program": "VASP 6.6.1, with our DFT code for the band edges and the permittivity, and pydefect 0.10.1 for the correction"}, "notes": ["Charges from +2 to −4 were calculated, in a supercell of 48 atoms whose images lie 10.9 Å apart. There, at one mean-value k-point, away from Γ, VASP relaxed 17 defect structures with PBEsol, and then, with r²SCAN+rVV10, the best at each charge that the defect held. A relaxation stops, often at its first step in the second functional, once it is predicted to gain under 4 meV more in the first or 8 meV in the second, and that gain is counted. One that runs out of steps may have up to 50 meV left. The size correction (after Kumagai and Oba) uses a static permittivity of 10.2.", "Each charge's spin was chosen at a k-point that splits degenerate levels, and in PBEsol unless another came close there, so a higher one may be the true one. Only its likeliest places were calculated, so a lower one may have been missed. Only the nearest neighbours are listed, so longer bonds may be left out.", "The remaining notes are on the crystal's structure and ground state.", "The gap in r²SCAN+rVV10 is typically 20 to 30% too narrow, by our tests.", "With spin–orbit coupling a gap in r²SCAN+rVV10 is usually too narrow, so it needn't be nearer the real one than the gap without."], "caution": "Some of these results are doubtful; see the notes after them.", "structure": {"cell": {"a": 6.294}, "sites": [["Cd", "3c", 0, 0.5, 0.5], ["Be", "1a", 0, 0, 0], ["Te", "4e", 0.2278, 0.2278, 0.2278]], "relaxed_in": "r²SCAN+rVV10", "starting_structure": "a calculated one, made by putting other elements into a structure from the Materials Project or the Crystallography Open Database and relaxing it with the learned potential PET-OMat"}, "values": {"host_band_gap_eV": 2.1, "stable_charges": null, "transition_levels": [{"charges": "+2/0", "above_valence_band_eV": null, "below_conduction_band_eV": null}, {"charges": "0/-1", "above_valence_band_eV": null, "below_conduction_band_eV": null}], "formation_energy_with_fermi_level_at_valence_band_top_eV": {"+2": -0.05, "+1": 1.62, "0": null, "-1": 4.83, "-2": 7.07, "-3": 9.51}, "formation_energy_with_fermi_level_in_mid_gap_eV": 2.05, "growth_for_these_energies": {"favours_the_defect": "most", "chemical_potentials_from_elements_at_0_K_eV": {"Be": 0.0}, "in_equilibrium_with": ["the phases into which the crystal would decompose, in its place", "elemental Be"]}, "opposite_growth": {"chemical_potentials_from_elements_at_0_K_eV": {"Be": -0.92}, "in_equilibrium_with": ["the phases into which the crystal would decompose, in its place", "elemental Te", "solid BeTe from the Materials Project"], "adds_to_formation_energy_eV": 0.92}, "unpaired_electrons": {"+2": 0, "0": 0, "-1": 1}}, "ground_state": {"method": "r²SCAN+rVV10", "program": "our DFT code", "energy_above_hull_meV_per_atom": 30, "magnetic_order": "none"}, "notes_on_the_results": {"notes": ["Aligned by the mean electrostatic potential, HSE06's valence-band top lies 0.22 eV below r²SCAN+rVV10's, and its conduction-band bottom 0.16 eV above r²SCAN+rVV10's, whose gap is 1.71 eV with the supercell's settings. These values leave out spin–orbit coupling, which narrows the ground state's gap by 0.26 eV. Unless it is said below, a deep level stays put while those edges move, so its depth changes by that edge's shift.", "At a charge of +2, it has 4 Te at 2.53 to 2.56 Å. At a charge of −1, with one unpaired electron and 57% of the atoms' spin on one Cd, one Be and one Te, it has 2 Te at 2.37 to 2.45 Å and 3 Cd at 2.40 to 2.72 Å, and one Cd atom has moved 1.6 Å towards it.", "At a charge of 0 it or the atoms near it can rearrange, but the best such structure that was found misses being stable by 0.35 eV where it comes nearest: it has 6 Cd at 3.01 to 3.10 Å and 4 Te at 3.08 to 3.14 Å.", "These energies put the crystal 30 meV per atom above its competing phases of other formulas, which is within the functional's error, so it is taken as level with them, which narrows the chemical potentials' range or fixes them.", "The following capture's numbers are only for information, and aren't settled, since the energy of one of its two charges isn't. At a charge of −1 the defect can capture a hole from the valence-band top, which frees 1.28 eV. Its luminescence isn't settled, since with the atoms held the charge of 0 came out below its relaxed state, so these numbers are only for information. The relaxation is −0.30 eV within the cell, and −0.24 eV with the correction for its size, which would put the emission's peak at 1.51 eV. This capture is at the level (0/−1), 1.28 eV above the valence-band top and 0.82 eV below the conduction-band bottom. That isn't among the levels above, since the state at a charge of 0 misses being stable by 0.35 eV where it comes nearest. In that state, it has 6 Cd at 3.01 to 3.10 Å and 4 Te at 3.08 to 3.14 Å.", "At a charge of −4 at least one starting structure didn't settle, or rearranged the whole cell, and is left out. At a charge of −1 the defect has more electrons than its kind usually holds. The extra electrons may be trapped on the host's atoms beside it, and no run shows whether they would be lower if trapped far away.", "At a charge of 0 the search missed a lower structure, that of the next charge, so its energy and levels aren't settled.", "These numbers aren't settled, and are only for information. The charges that came out stable are +2 and −1. With the Fermi level at the valence-band top, the formation energy came out at 3.55 eV at a charge of 0. Counted from the valence-band top, the runs put the level (+2/−1) at 1.62 eV.", "With the Fermi level at the valence-band top, the formation energy is 12.59 eV at a charge of −4. By these runs that charge is never stable, and in a larger cell the defect may not keep it.", "With the Fermi level less than 0.02 eV above the valence-band top its energy is below zero, so it would form until it had pushed the Fermi level back."], "on_the_method": {"known_error": "This sort of defect wasn't checked systematically, but donors' levels deeper than 0.1 eV were 0.4 eV from measured ones on average, and anion vacancies' 0.6 eV; formation energies were 0.5 eV off for Schottky and Frenkel pairs, nearly all in halides, and a like calculation of neutral oxygen vacancies was 0.8 eV off."}}, "run_times": {"this_property": ["Our DFT code, r²SCAN single point, 2 runs (8 atoms): 6 s (54 k-points) and 12 s (256 k-points) on 4 vCPUs (AMD EPYC).", "Our DFT code, r²SCAN single point with band energies, 2 runs (8 atoms, 54 k-points): 6 s (bands at 8 k-points) and 7 s (bands at 19 k-points) on 4 vCPUs (AMD EPYC).", "Our DFT code, HSE06 single point with band energies (8 atoms, 54 k-points, bands at 2 k-points): 37 s on 16 vCPUs (AMD EPYC).", "Our DFT code, r²SCAN single point with band energies (8 atoms, 5×5×5 k-mesh, bands at 4 k-points): 9 s on 4 vCPUs (AMD EPYC).", "Our DFT code, r²SCAN DFPT Γ-point phonons, permittivity and Born charges with their ground state (8 atoms, 54 k-points, 6×6×6 k-mesh for the density and further k-points of its own for the field's response): 1.8 min on 4 vCPUs (AMD EPYC).", "pydefect, finite-size charge corrections, 21 runs: 2 to 4 s each on 4 vCPUs (AMD EPYC), summing to 54 s.", "Its runs, timed or not, include those on the perfect crystal, and any on an element, but not those behind its hull of competing phases."]}}